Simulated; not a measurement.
{"formula": "MnPd12Sn3", "space_group": "P4/mmm", "property": "electric field gradients and quadrupole couplings", "method": {"name": "r²SCAN", "program": "our DFT code", "known_error": "In our tests on 74 crystals, none a known magnet or with a U, 83 quadrupole couplings lay typically 10% from the measured ones, but small ones can be far off, and in four salts with nearly degenerate d orbitals Fe's Mössbauer splittings were mostly 1.6 to 3 times too large."}, "notes": ["The gradients are for atoms at rest. Vzz is the tensor's principal value of largest size. A coupling is the size of eQVzz/h, for the isotope's tabulated quadrupole moment Q (Stone, IAEA, INDC(NDS)-0833, 2021). A site's number counts its element's sites in the structure's order.", "Spin–orbit coupling is left out, which can move the gradients at and beside Sn. In our tests it moved some heavy elements' by next to nothing, and Bi's in Bi₂Se₃ by over half.", "The gradients are those of the magnetic state, whose order, uneven filling of the orbitals or slight distortion can give a site a gradient or an asymmetry that the structure's symmetry forbids. Where it makes a site's atoms differ, the largest is given. An NQR line leaves out the hyperfine field of that order, which would split it.", "The remaining notes are on the crystal's structure and ground state.", "r²SCAN can give a metal moments that are too large, or that the real one lacks, and can choose the wrong order."], "caution": "Some of these results are doubtful; see the notes after them.", "values": {"sites": {"Mn": {"Vzz_1e21_V_per_m2": 0.0}, "Pd1": {"Vzz_1e21_V_per_m2": -2.78, "asymmetry": 0.0, "isotope": "105Pd", "quadrupole_coupling_size_MHz": 44.4, "highest_NQR_line_MHz": 13.3}, "Pd2": {"Vzz_1e21_V_per_m2": -7.96, "asymmetry": 0.0, "isotope": "105Pd", "quadrupole_coupling_size_MHz": 127, "highest_NQR_line_MHz": 38.1}, "Pd3": {"Vzz_1e21_V_per_m2": -6.96, "asymmetry": 0.0, "isotope": "105Pd", "quadrupole_coupling_size_MHz": 111, "highest_NQR_line_MHz": 33.3}, "Pd4": {"Vzz_1e21_V_per_m2": -5.2, "asymmetry": 0.2, "isotope": "105Pd", "quadrupole_coupling_size_MHz": 83.1, "highest_NQR_line_MHz": 24.7}, "Pd5": {"Vzz_1e21_V_per_m2": -8.42, "asymmetry": 0.06, "isotope": "105Pd", "quadrupole_coupling_size_MHz": 134, "highest_NQR_line_MHz": 40.3}, "Sn1": {"Vzz_1e21_V_per_m2": null}, "Sn2": {"Vzz_1e21_V_per_m2": -0.74, "asymmetry": 0.0}}}, "structure": {"cell": {"a": 3.991, "c": 15.816}, "sites": [["Mn", "1a", 0, 0, 0], ["Pd", "1c", 0.5, 0.5, 0], ["Pd", "1d", 0.5, 0.5, 0.5], ["Pd", "2h", 0.5, 0.5, 0.2477], ["Pd", "4i", 0, 0.5, 0.1209], ["Pd", "4i", 0, 0.5, 0.3732], ["Sn", "1b", 0, 0, 0.5], ["Sn", "2g", 0, 0, 0.2452]], "relaxed_in": "r²SCAN", "starting_structure": "a calculated one from the Alexandria database"}, "ground_state": {"method": "r²SCAN", "program": "our DFT code", "energy_above_hull_meV_per_atom": 11, "magnetic_order": "ferromagnetic", "kind_of_order_is_decided_in_this_method": false}, "notes_on_the_results": {"notes": ["In 10²¹ V/m², Vzz comes out as −0.08 (asymmetry 0.00) at Sn1. That isn't given as a value, since it changes much with the k-points.", "At Mn, Vzz is under 0.005 in size, and is counted as zero.", "The gradient at Pd1, Pd2, Pd3, Pd4 and Pd5 is what is left of large parts that cancel. In our repeats of gradients over 0.3 × 10²¹ V/m² that passed our other checks, our DFT code's and VASP's sizes differed by over a quarter at 3 of 36 sites of Pd and 12 of 55 of Pt.", "At Pd1, Pd2, Pd3, Pd4, Pd5 and Sn2, a coarser mesh of k-points may change the gradient by up to a quarter, or by 0.04 × 10²¹ V/m² where it is small.", "The remaining notes are on the crystal's structure and ground state.", "The magnetic order is undecided, since the lowest states are too close to rank with confidence."]}, "run_times": {"this_property": ["Our DFT code, r²SCAN single point with electric field gradients, 2 runs (16 atoms, spin-polarised): 43 s (392 k-points) and 65 s (726 k-points) on 16 vCPUs (AMD EPYC)."]}}